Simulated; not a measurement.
{"formula": "La3CrTi3O12", "space_group": "P1", "property": "relaxed structure and formation energy", "method": {"name": "r²SCAN+U (U = 1 eV on Cr and 1.4 eV on Ti)", "program": "dft", "known_error": "On oxides and halides with a U in our tests, it missed measured formation enthalpies by 0.03 eV per atom and volumes by 1% on average. Its competing phases and elements may have used any of our builds. Put on one zero, their energies agreed within 0.13 meV per atom in nine of ten, but about one magnetic run in fifty ended in another state."}, "notes": ["A learned potential took the relaxation's first steps, and DFT finished it. No distortion of lower symmetry was looked for, except any that an order of spins or orbitals brings, so the crystal may be unstable against one.", "The hull is built from a list of measured and predicted phases of these elements, in the same method. Most of those were relaxed by a learned potential and then loosely by DFT, which in a few left the potential's cell as it was.", "The energies of the metals with a U, and of O₂, F₂ and Cl₂, each have a shift that is fitted to measured formation enthalpies.", "A label such as La1 counts that element's sites, in the structure's order.", "The formation energy is relative to double hcp La, Cr's fitted energy, Ti's fitted energy and O₂'s fitted energy.", "Its gap is called direct or indirect in the zone of the magnetic cell, which is twice as large as the crystal's primitive cell and folds its bands.", "In our tests on oxides, the gap in r²SCAN with a U missed measured ones by 0.5 eV on average, and was about as often too wide as too narrow.", "r²SCAN+U can choose the wrong magnetic order, or give one to a crystal that really has none."], "values": {"formation_energy_eV_per_atom": -3.454, "energy_above_hull_meV_per_atom": 38, "band_gap_eV": 2.1, "gap_is_direct": false, "least_direct_gap_eV": 2.18, "density_g_per_cm3": 5.71, "volume_Å3_per_atom": 12.32, "magnetic_order": "antiferromagnetic", "kind_of_order_is_decided_in_this_method": true, "net_moment_μB_per_formula_unit": 0.0, "dimensions_of_bonding": 3, "is_polar": true, "nearest_neighbours_Å": {"Ti–O": 1.81, "Cr–O": 1.96, "La–O": 2.43}, "neighbours": {"La1": "11 O at 2.43 to 2.78 Å [1 more O at 3.07 Å]", "La2 and La3": "12 O at 2.43 to 3.09 Å [distorted LaO₁₂ cuboctahedron]", "Cr": "6 O at 1.96 to 1.99 Å [CrO₆ octahedron, angles 87 to 94°]", "Ti1, Ti2 and Ti3": "6 O at 1.81 to 2.10 Å [TiO₆ octahedron, uneven bonds, angles 81 to 98°]", "O1": "1 Cr at 1.99 Å, 1 Ti at 2.10 Å (Cr–O–Ti 161°) and 3 La (1 at 2.43, 1 at 2.74 and 1 at 2.77 Å)", "O2 and O4": "2 Ti at 1.93 to 1.98 Å (170 to 172° apart) and 3 La at 2.57 to 3.02 Å", "O3 and O5": "1 Ti at 1.92 to 1.93 Å, 1 Cr at 1.96 Å (Ti–O–Cr 172 to 173°) and 3 La at 2.50 to 2.87 Å", "O6": "2 Ti at 2.03 Å (163° apart) and 3 La (1 at 2.43, 1 at 2.75 and 1 at 2.76 Å)", "O7": "2 Ti at 1.89 and 1.92 Å (160° apart) and 2 La at 2.47 and 3.03 Å", "O8 and O10": "2 Ti at 1.94 to 2.02 Å (155 to 156° apart) and 3 La (2 at 2.54 to 2.57 and 1 at 3.08 to 3.09 Å)", "O9 and O11": "1 Ti at 1.96 Å, 1 Cr at 1.98 Å (Ti–O–Cr 160 to 161°) and 3 La (2 at 2.52 to 2.53 and 1 at 2.89 Å)", "O12": "1 Ti at 1.81 Å, 1 Cr at 1.97 Å (Ti–O–Cr 164°) and 2 La at 2.73 and 2.78 Å"}, "shortest_distances_of_other_pairs_Å": {"La–Ti": 3.24, "La–Cr": 3.29, "Cr–Ti": 3.74, "Ti–Ti": 3.76, "La–La": 3.79}, "lowest_mixture_of_other_formulas": [{"formula": "La2Ti2O7", "space_group": "P2_1", "share_of_atoms": 0.868, "formation_energy_eV_per_atom": -3.661, "structure_is_from": "the Materials Project"}, {"formula": "Cr2O3", "space_group": "R-3c", "share_of_atoms": 0.132, "formation_energy_eV_per_atom": -2.375, "structure_is_from": "the Materials Project"}], "energy_above_that_mixture_meV_per_atom": 38}, "structure": {"cell": {"a": 5.502, "b": 5.474, "c": 7.769, "alpha": 90, "beta": 89.83, "gamma": 89.94}, "sites": [["La", "1a", 0, 0, 0], ["La", "1a", 0.0052, 0.9976, 0.5116], ["La", "1a", 0.4977, 0.4998, 0.9899], ["Cr", "1a", 0.9957, 0.4991, 0.7484], ["Ti", "1a", 0.4949, 0.9996, 0.7419], ["Ti", "1a", 0.4971, 0.9995, 0.2584], ["Ti", "1a", 0.9939, 0.4992, 0.2667], ["O", "1a", 0.0569, 0.4964, 0.0001], ["O", "1a", 0.2234, 0.2322, 0.2702], ["O", "1a", 0.2366, 0.2357, 0.7311], ["O", "1a", 0.2265, 0.7627, 0.2674], ["O", "1a", 0.2374, 0.7619, 0.7335], ["O", "1a", 0.4422, 1.0016, 0.0007], ["O", "1a", 0.5563, 0.9977, 0.4979], ["O", "1a", 0.739, 0.2475, 0.2095], ["O", "1a", 0.7485, 0.2419, 0.7867], ["O", "1a", 0.7409, 0.7526, 0.2082], ["O", "1a", 0.7489, 0.7568, 0.7884], ["O", "1a", 0.9465, 0.5023, 0.4976]], "relaxed_in": "r²SCAN+U (U = 1 eV on Cr and 1.4 eV on Ti)", "before_relaxation": {"source": "a calculated one from the Materials Project", "space_group": "P1", "cell": {"a": 5.531, "b": 5.532, "c": 7.843, "alpha": 89.97, "beta": 89.87, "gamma": 89.97}, "sites": [["La", "1a", 0, 0, 0], ["La", "1a", 0.01, 0.969, 0.5101], ["La", "1a", 0.4988, 0.5045, 0.9915], ["Cr", "1a", 0.9951, 0.4878, 0.7482], ["Ti", "1a", 0.495, 0.9927, 0.7426], ["Ti", "1a", 0.5019, 0.9943, 0.2581], ["Ti", "1a", 0.9991, 0.4886, 0.2664], ["O", "1a", 0.0621, 0.4808, 0.0003], ["O", "1a", 0.2084, 0.2066, 0.2724], ["O", "1a", 0.2201, 0.2084, 0.7286], ["O", "1a", 0.2386, 0.7383, 0.2676], ["O", "1a", 0.2522, 0.7398, 0.7308], ["O", "1a", 0.4373, 0.9861, 0.0005], ["O", "1a", 0.5596, 0.9938, 0.4973], ["O", "1a", 0.7255, 0.2498, 0.2043], ["O", "1a", 0.732, 0.2449, 0.7931], ["O", "1a", 0.7509, 0.7543, 0.2089], ["O", "1a", 0.7601, 0.7602, 0.7884], ["O", "1a", 0.9457, 0.4981, 0.4956]]}}, "notes_on_the_results": {"notes": ["The crystal's structure is within 0.1 Å of space group Pm.", "Through its 11 O, La1 shares faces with 6 La, 2 Cr and 4 Ti, edges with 2 Ti, and corners with 2 La. Through its 12 O, La2 shares faces with 2 La, 2 Cr and 6 Ti, and corners with 12 La. Through its 12 O, La3 shares faces with 4 La, 2 Cr and 6 Ti, and corners with 12 La. Through its 6 O, Cr shares faces with 6 La, and corners with 6 Ti. Through its 6 O, Ti1 shares faces with 5 La, an edge with 1 La, and corners with 4 Cr and 2 Ti (Ti–O–Ti 160 to 163°). Through its 6 O, Ti2 shares faces with 5 La, an edge with 1 La, and corners with 6 Ti (Ti–O–Ti 155 to 172°). Through its 6 O, Ti3 shares faces with 6 La, and corners with 2 Cr and 4 Ti (Ti–O–Ti 155 to 172°).", "Occupations of the d shells' natural orbitals, out of 1 for each spin, with U = 1 eV on Cr and 1.4 eV on Ti: Cr, majority 0.97 × 3, 0.30 × 2 and minority 0.24 × 2, 0.10 × 3; Ti1, 0.29, 0.28, 0.18 × 2, 0.16 in both spins; Ti2, 0.29 × 2, 0.17 × 2, 0.16 in both spins; Ti3, majority 0.29, 0.28, 0.20 × 2, 0.16 and minority 0.29, 0.28, 0.18 × 2, 0.16."]}, "run_times": {"relaxation_and_ground_state": ["The learned potential PET-OMat, first guess at the structure, which DFT may not use (19 atoms): 12 s on 4 vCPUs (AMD EPYC).", "r²SCAN+U single point, 2 runs (19 atoms, 36 k-points): 18 s (light settings) and 41 s (spin-polarised) on 4 vCPUs (AMD EPYC).", "r²SCAN+U single point, 12 runs (spin-polarised, light settings): from 11 s (19 atoms, 36 k-points) to 34 s (38 atoms, 24 k-points) on 16 vCPUs (AMD EPYC), summing to 4.7 min.", "r²SCAN+U relaxation, 2 runs (spin-polarised): 70 s (19 atoms, 36 k-points, 12 steps) and 2.2 min (38 atoms, 3×3×3 k-mesh, 8 steps) on 16 vCPUs (AMD EPYC).", "r²SCAN+U relaxation, 3 runs (spin-polarised, 2 steps): from 5 s (19 atoms, 192 k-points) to 8 s (38 atoms, 96 k-points) on one H100 GPU, summing to 19 s.", "r²SCAN+U single point with band energies, 2 runs (38 atoms, 96 k-points, spin-polarised): 4.2 min (bands at 67 k-points) and 4.9 min (bands at 125 k-points) on 16 vCPUs (AMD EPYC).", "Together these used 4.6 vCPU-hours and 19 s of an H100."]}}